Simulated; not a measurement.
{"formula": "BaGaThN3", "space_group": "P2_1/m", "property": "band gap", "method": {"name": "HSE06, without phonons or spin–orbit coupling, but for the values that name the coupling", "program": "dft", "known_error": "In our tests on 150 semiconductors to which it gave 1 to 4 eV, HSE06 missed the measured gap by 0.3 eV on average, and was up to about 1 eV too narrow in ionic ones."}, "notes": ["The change that spin–orbit coupling makes to the gap is from HSE06 made self-consistent with it.", "In our tests on 16 gaps under 4 eV, HSE06 with the coupling was 0.2 eV narrower than measured on average, and it can be 1 eV narrower in an ionic crystal.", "Coordinates of k are in the reciprocal axes of the conventional cell."], "values": {"band_gap_eV": 2.2, "gap_type": "indirect", "valence_top_at": "zone-boundary point k = (0.5, 0.5, 0)", "conduction_bottom_at": "Γ", "least_direct_gap_eV": 2.57, "least_direct_gap_at": "Γ", "band_gap_with_spin_orbit_eV": 2.06, "least_direct_gap_with_spin_orbit_eV": 2.53}, "structure": {"cell": {"a": 7.893, "b": 3.659, "c": 7.993, "beta": 100.38}, "sites": [["Ba", "2e", 0.2003, 0.25, 0.1779], ["Ga", "2e", 0.608, 0.25, 0.0873], ["Th", "2e", 0.1662, 0.25, 0.6416], ["N", "2e", 0.4849, 0.25, 0.8506], ["N", "2e", 0.8508, 0.25, 0.1514], ["N", "2e", 0.8683, 0.25, 0.5625]], "relaxed_in": "r²SCAN", "starting_structure": "a calculated one from the Alexandria database"}, "ground_state": {"method": "r²SCAN", "program": "dft", "energy_above_hull_meV_per_atom": 80, "band_gap_eV": 1.51, "band_gap_with_spin_orbit_eV": 1.37, "magnetic_order": "none"}, "run_times": {"this_property": ["HSE06 single point with band energies, 2 runs (12 atoms): 10 s (18 k-points, bands at 2 k-points) and 21 s (48 k-points, bands at 3 k-points) on 16 vCPUs (Intel Xeon).", "HSE06+SOC single point with band energies (12 atoms, 18 k-points, bands at 2 k-points): 87 s on 16 vCPUs (Intel Xeon).", "Together these used 31 vCPU-minutes."]}}